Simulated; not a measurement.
{"formula": "AgSnSbS4", "space_group": "Imma", "property": "dielectric response", "method": {"name": "r²SCAN perturbation theory, at 0 K", "program": "dft", "known_error": "In our tests against measurements, in r²SCAN, electronic permittivities were typically 5% off (81 crystals)."}, "notes": ["The values leave out spin–orbit coupling.", "The remaining notes are on the crystal's structure and ground state.", "r²SCAN puts Cu's and Ag's filled d levels too high, so such a compound's gap is typically 0.6 to 1.1 eV too narrow, and can close."], "caution": "Some of these results are doubtful; see the notes after them.", "structure": {"cell": {"a": 7.741, "b": 7.839, "c": 11.047}, "sites": [["Ag", "4e", 0, 0.25, 0.6237], ["Sn", "4c", 0.25, 0.25, 0.25], ["Sb", "4a", 0, 0, 0], ["S", "8h", 0, 0.0237, 0.2504], ["S", "8i", 0.2458, 0.25, 0.0198]], "relaxed_in": "r²SCAN", "starting_structure": "a calculated one from the Alexandria database"}, "values": {"static_permittivity": null, "electronic_permittivity": null, "ionic_permittivity": null, "refractive_index": null, "principal_refractive_indices": null, "birefringence": null, "reflectance_below_the_gap": null, "electronic_polarisability_Å3_per_formula_unit": null, "static_permittivity_tensor": null, "electronic_permittivity_tensor": null, "born_charges_e": null, "infrared_active_frequencies_cm-1": null, "permittivity_that_each_adds": null, "other_optical_frequencies_cm-1": null, "highest_polar_longitudinal_frequency_cm-1": null}, "ground_state": {"method": "r²SCAN", "program": "dft", "energy_above_hull_meV_per_atom": 45, "magnetic_order": "none"}, "notes_on_the_results": {"notes": ["The numbers that follow are only as calculated, and are too unsure to count as results. In r²SCAN the gap is only 0.06 eV, under our limit of 0.1 eV, below which the response to a field may not be converged.", "Electronic permittivity ε∞, with the ions held: 8.72 along a, 9.81 along b and 9.69 along c, with a mean of 9.41. Well below the gap and above the vibrations, the mean gives a refractive index of 3.067, and the birefringence is 0.180. The least direct gap is only 0.74 eV in r²SCAN, whose gaps are usually too narrow, so the electronic permittivity and the figures that grow with it may be too large. In our tests r²SCAN's ε∞ was 7% above measurement in GaAs, but 29% in Cu₂O, whose band edge has d states.", "Born charges in e, as means over directions: Ag +1.16, Sn +4.18 (principal values +2.62, +3.27 and +6.66), Sb +4.77 (principal values +3.15, +3.25 and +7.91), S1 −2.46 (principal values −3.29, −2.35 and −1.75), S2 −2.60 (principal values −3.58, −2.85 and −1.36).", "Static permittivity, with the ions free and the cell held: 17.2 along a, 102 along b and 27.3 along c, with a mean of 48.9. Of the 39.5 that the ions add to the mean permittivity, 21.0 comes from the vibration at 71 cm⁻¹ (kinetic energy 56% S and 31% Sb), 4.73 from that at 52 cm⁻¹ (50% Sb and 45% Ag) and 4.53 from that at 53 cm⁻¹ (56% Sb, 23% S and 13% Sn). The polar vibrations' mean frequency, weighted by what each adds and taken over inverse squares, is 70 cm⁻¹.", "Optical vibrations at Γ, without the longitudinal shift, run from 32 to 312 cm⁻¹, and number 39. The lowest optical vibration's kinetic energy is 66% S and 28% Sb, and the highest one's 100% S. With the field that a long polar wave brings, the highest frequency in any direction is 315 cm⁻¹, and that vibration's kinetic energy is 76% S and 16% Sn."]}, "run_times": {"this_property": ["r²SCAN DFPT Γ-point phonons, permittivity and Born charges with their ground state (14 atoms, 5×5×5 k-mesh, further k-points of its own for the field's response): 2.7 min on 16 vCPUs (Intel Xeon).", "r²SCAN DFPT Γ-point phonons with their ground state (14 atoms, 8×8×8 k-mesh): 4.6 min on 16 vCPUs (Intel Xeon).", "Together these used 1.9 vCPU-hours."]}}